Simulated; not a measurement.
{"title": "Selective deposition: H₂ [hydrogen] on what RuCp₂ [bis(cyclopentadienyl)ruthenium] leaves on amorphous SiO₂ with 4.1 OH per nm²", "notation": "A star marks what is bound to the surface. Cp is cyclopentadienyl. Where an atom is called the face's, it may be the fragment's.", "series": [{"series": "Selective deposition: H₂ [hydrogen] on what RuCp₂ [bis(cyclopentadienyl)ruthenium] leaves on each surface", "what_changes": "the surface"}, {"series": "Selective deposition: H₂ [hydrogen] on what each precursor leaves on amorphous SiO₂ with 4.1 OH per nm²", "what_changes": "the precursor"}, {"series": "Selective deposition: each co-reactant on what RuCp₂ [bis(cyclopentadienyl)ruthenium] leaves on amorphous SiO₂ with 4.1 OH per nm²", "what_changes": "the co-reactant"}], "method": {"slab": "The slab was cut from a glass that the learned potential PET-MAD-S 1.6 quenched from the melt, and that r²SCAN+rVV10 relaxed to zero stress. Its lower part is held, and the cut bonds there are capped with H or OH. That potential chose which silanols to condense, and annealed the top, and r²SCAN+rVV10 then chose among several forms. It carries the product of the fastest first reaction that was found, O–H* + RuCp₂ → O–Ru(C₅H₅)* + CpH. For this record DFT relaxed all but the 34 held atoms of the slab's 111 (RuSi₂₉C₅H₁₆O₆₀), in a periodic cell of 12.05 by 12.04 Å at 91° (1.45 nm²) that is 27.5 Å high.", "dft": "Plane-wave PAW DFT, with a cutoff of 540 eV (around which the plane waves fade out), the Γ point alone, Gaussian smearing of 0.01 eV and a dipole correction. Each gas is one molecule in a box, at the same cutoff. Structures were converged on r²SCAN+rVV10's own forces, to 0.03 eV/Å unless a doubt says otherwise, by our optimiser, in which a learned potential only chooses the next point. Each energy is then a single point with a search for lower electronic states, magnetic ones included. The values in HSE06-D3(BJ), optB88-vdW, rev-vdW-DF2 and ωB97M-V are such single points on r²SCAN+rVV10's structures, and not those methods' own minima or saddles.", "search_for_poses": "The bound state is the lowest unreacted one that the searches for reactions met, so only places near the reacting sites were tried.", "search_for_reactions": "The sorts of reaction were chosen by rule, from the molecule's groups and the face's sites. Each was searched with the potential PET-MAD (PET-MAD-S 1.6, learned from r²SCAN without spin), with D3(BJ) added, from many docked starts at a few sites of each kind, by climbing from half-made bonds and by driving them. A second search with a learned potential proposed further paths. DFT followed the likeliest paths of the likeliest sorts, going by their tops and by how firmly their products are held. A product is its own path's, and a lower one may lie at another site. A saddle has a negative curvature in DFT, and was followed down on both sides. No barrier was searched for between the gas, the bound state and a path's own start. A lower path, or another reaction altogether, may exist.", "warnings": "The optimiser's points go through the program's interface for dynamics, which can warn of a trajectory's energy whenever the search jumps to an unrelated structure. A real change of electronic state at a given structure shows against its single point, and is then listed as a doubt.", "states": "All of these are r²SCAN+rVV10's, unless a key names another method. An atom's number is its place in the cell, and a bonded neighbour is any atom within about 1.3 times the sum of the covalent radii, which at a saddle can be a mere contact. Energies count from the surface before the step, with any arriving gas far away. An imaginary wavenumber is from DFT's curvature along a direction that the optimiser's model gave, so its size is a lower limit. Atoms' moments are Hirshfeld's. A slab's gap and edges are those of the whole thin slab at its k-points, surface states and underside included, so they aren't the material's own. Where a molecule has no bound empty level, its LUMO is a state of its box. The dipole is the whole cell's, and is positive where its positive end is on top. Lists of vibrations hold the other atoms still, and so can give a smaller imaginary one. Positions are those of the molecule and the atoms that hold it, with the vacuum along +z."}, "known_errors": ["This method's transition states missed our check against measurements: r²SCAN+rVV10 put 18 of 19, mostly of small molecules on silicon and metals, lower against the gas than experiments do, and was off by 0.38 eV on average (76% of their mean size, or 3.7 decades in a rate at 250 °C), and rev-vdW-DF2 by 0.30 eV (59%). A second check judged r²SCAN+rVV10's mean errors by pass marks that we fixed beforehand. Its measurements are mostly of small molecules, and its desorptions mostly of weakly bound ones, near 200 K. The 55 free-energy barriers to desorption from metals were 22% off, mostly too high, which passes, but is no better than guessing one value for all (rev-vdW-DF2 was 30% off, mostly too low, and misses). Without Au and Ag r²SCAN+rVV10's error is 32%, which would miss. The 31 on bare oxides and graphite were 18% off, which passes (rev-vdW-DF2 was 29% off, and misses). The 20 prefactors of desorption were 1.5 decades off, mostly too high, which only just passes, but is no better than guessing one value for all. The 16 free-energy barriers to a first reaction on metals were 26% off, mostly too low, which misses (rev-vdW-DF2 was 26% off, mostly too low, and misses). The 14 free-energy barriers to a layer's decomposition on metals were 51% off, mostly too high, which misses, and is no better than guessing one value for all (rev-vdW-DF2 was 50% off, and misses). The worst was four times too high, in a perfect layer that left its fragments no free site, and 3 more layers gave no value. The 10 chances that a precursor reacts at a collision were 4.2 decades off, too high in 8, which misses, and is no better than guessing one value for all (rev-vdW-DF2 was 4.0 decades off, too high in 8, and misses). About half of those references are our estimates from the dose that saturates a face, whereas the calculation is for its best site. The 12 chances that H₂ or CH₄ reacts at a collision with a metal were 1.6 decades off, too high in 12, which passes (rev-vdW-DF2 was 1.0 decades off, too high in 10, and passes). The 43 full layers' densities were 27% off, which misses. On metals the outcome was right for 42 of 43 molecules that react on heating, and 18 of 27 that leave whole, which misses. Another 5 of its slowest cases hadn't ended. No rate was checked for a precursor of Mo, Ru or Hf, on a native oxide, or for any precursor on a layer.", "In r²SCAN+rVV10, 39 bound states moved by 0.02 eV on average (1% of the binding), and by 0.2 eV at most. The tops of 34 fastest reactions moved by 0.11 eV (11% of the barrier): four were lower by 0.1 to 0.5 eV, and three were higher, the worst by 0.8 and 1.2 eV. Once a slower reaction's top fell by 0.5 eV, which made it the fastest. Both searches share their potentials and their rules for sites, so they can miss the same path.", "Outside the rates, energies are electronic ones, extrapolated to no smearing, with no zero-point, thermal or entropy terms and no spin–orbit coupling. They hold for this slab and coverage, and the slab's size wasn't varied for this case.", "The face is one ideal slab, without steps, defects or impurities other than any that its description names, and it carries one such molecule in each cell.", "These are calculated steps on ideal slabs, and no forecast of whether or where a film grows, even where the methods agree. A rule that we built on such steps called 22 of 50 published cases of selective deposition rightly (44%), where always saying “no selectivity” gets 25.", "The SiO₂ slab isn't in its lowest form. The values here count from the slab as it was prepared, unless they say otherwise."], "doubts": ["This is one patch of 1.5 nm² of one glass, whose sites differ from each other and from other patches'. It has strained small rings, and hollows about 5 Å deep."], "binding": {"value": {"quantity": "adsorption energy, which is negative where it binds. With its sign turned it's the barrier to desorption, if none lies in the way of adsorption", "eV": {"r²SCAN+rVV10": -0.39, "HSE06-D3(BJ)": -0.38, "optB88-vdW": -0.32, "rev-vdW-DF2": -0.32, "ωB97M-V": -0.4}, "agreement": "The slab's 5 methods with dispersion agree on the sign, and span 0.08 eV, or 21% of r²SCAN+rVV10's value."}, "held_by": "2 bonds between its H and the face's Ru", "shortest_distances_Å": {"its H to the face's Ru": 1.76}, "its_most_stretched_bond": "H–H, by 13%", "states": {"the surface alone": {"bonded_neighbours_Å": {"Ru101": "O98 2.08, O96 2.16, C103 2.09, C104 2.09, C106 2.10, C102 2.11, C105 2.13"}, "bader_charges_e": {"Ru101": 0.84}, "gap_eV": {"r²SCAN+rVV10": 2.54, "HSE06-D3(BJ)": 3.88}, "band_edges_from_the_vacuum_eV": {"r²SCAN+rVV10": {"highest_filled": -4.85, "lowest_empty": -2.32}, "HSE06-D3(BJ)": {"highest_filled": -5.62, "lowest_empty": -1.75}}, "dipole_e_Å": -0.22}, "the free molecule": {"bonded_neighbours_Å": {"H112": "H113 0.74", "H113": "H112 0.74"}, "bader_charges_e": {"H112": 0.0, "H113": 0.0}, "homo_lumo_gap_eV": {"r²SCAN+rVV10": 10.91, "HSE06-D3(BJ)": 11.49}}, "the bound molecule": {"bonded_neighbours_Å": {"Ru101": "H113 1.76, H112 1.80, C105 2.13, C106 2.14, C104 2.15, C102 2.15, C103 2.15, O98 2.17, O96 2.24", "H112": "H113 0.84, Ru101 1.80", "H113": "H112 0.84, Ru101 1.76"}, "bader_charges_e": {"Ru101": 0.84, "H112": -0.03, "H113": 0.01, "sum over the atoms from the gas": -0.02}, "gap_eV": {"r²SCAN+rVV10": 2.99, "HSE06-D3(BJ)": 4.32}, "dipole_e_Å": -0.15}}, "vibrations": {"method": "r²SCAN+rVV10, harmonic, with imaginary wavenumbers written as negative", "moving_atoms": "H2", "zero_point_energy_less_the_reactants_eV": 0.15, "wavenumbers_per_cm": [3034, 1618, 937, 544, 411, 265]}, "positions_Å": "Ru101 5.86 4.42 16.17; H112 6.42 4.66 17.86; H113 5.97 3.95 17.86"}, "reactions": [{"sort": "transfer of its hydrogen to the fragment's C₅H₅", "equation": "Ru(C₅H₅)* + H₂ → RuH* + CpH", "reacting_bonds": {"where_the_path's_search_began": "at the grafted Ru, with the molecule's hydrogen going straight to the C₅H₅", "bonds_to_form": ["H113–C102", "Ru101–H112"], "bonds_to_break": ["H112–H113"], "bonds_free_to_break_or_stay": ["Ru101–C102", "Ru101–C103", "Ru101–C104", "Ru101–C105", "Ru101–C106"]}, "outcome": "One saddle was found on the path. The product has a lower form, which a learned potential found and DFT relaxed, and the way to it wasn't calculated.", "doubts": ["Some of these results are doubtful; see the notes after them."], "values": [{"quantity": "barrier, from the bound molecule to the highest saddle", "eV": {"r²SCAN+rVV10": 1.33, "HSE06-D3(BJ)": 1.42, "optB88-vdW": 1.24, "rev-vdW-DF2": 1.29, "ωB97M-V": 1.52}, "agreement": "The slab's 5 methods with dispersion span 0.28 eV, or 21% of r²SCAN+rVV10's value."}, {"quantity": "energy of the highest saddle, from the reactants apart", "eV": {"r²SCAN+rVV10": 0.94, "HSE06-D3(BJ)": 1.04, "optB88-vdW": 0.92, "rev-vdW-DF2": 0.97, "ωB97M-V": 1.13}, "agreement": "The slab's 5 methods with dispersion agree on the sign, and span 0.21 eV, or 22% of r²SCAN+rVV10's value."}, {"quantity": "reaction energy with all the products on the surface, from the reactants apart", "eV": {"r²SCAN+rVV10": 0.01, "HSE06-D3(BJ)": 0.12, "optB88-vdW": 0.06, "rev-vdW-DF2": 0.09, "ωB97M-V": 0.23}, "agreement": "The slab's 5 methods with dispersion agree on the sign, and span 0.22 eV."}, {"quantity": "reaction energy with the by-product in the gas, from the reactants apart", "eV": {"r²SCAN+rVV10": 4.0, "HSE06-D3(BJ)": 3.87, "optB88-vdW": 4.1, "rev-vdW-DF2": 4.14, "ωB97M-V": 3.74}, "agreement": "The slab's 5 methods with dispersion agree on the sign, and span 0.40 eV, or 10% of r²SCAN+rVV10's value."}, {"quantity": "the same, with the product in its settled form", "eV": {"r²SCAN+rVV10": 2.6, "HSE06-D3(BJ)": 2.49, "optB88-vdW": 2.92, "rev-vdW-DF2": 2.95, "ωB97M-V": 2.49}, "agreement": "The slab's 5 methods with dispersion agree on the sign, and span 0.46 eV, or 18% of r²SCAN+rVV10's value."}, {"quantity": "desorption energy of the by-product, which includes the surface's relaxation afterwards, with no barrier searched for", "eV": {"r²SCAN+rVV10": 4.0, "HSE06-D3(BJ)": 3.75, "optB88-vdW": 4.04, "rev-vdW-DF2": 4.05, "ωB97M-V": 3.51}, "agreement": "The slab's 5 methods with dispersion agree on the sign, and span 0.54 eV, or 14% of r²SCAN+rVV10's value."}], "notes": ["Where two minima follow each other on the path, the saddle between them wasn't located. They can differ in conformation or in bonding."], "states": [{"state": "the path's start", "is": "a minimum", "energy_eV": -0.39, "lengths_Å": {"H113–C102": 3.05, "Ru101–H112": 1.8, "H112–H113": 0.83, "Ru101–C102": 2.14, "Ru101–C103": 2.14, "Ru101–C104": 2.14, "Ru101–C105": 2.13, "Ru101–C106": 2.14}, "other_bonds_since_the_reactants": "Ru101–H113 formed"}, {"state": "intermediate 1", "is": "a minimum", "energy_eV": -0.39, "lengths_Å": {"H113–C102": 2.74, "Ru101–H112": 1.8, "H112–H113": 0.84, "Ru101–C102": 2.15, "Ru101–C103": 2.15, "Ru101–C104": 2.15, "Ru101–C105": 2.13, "Ru101–C106": 2.14}, "bonded_neighbours_Å": {"Ru101": "H113 1.76, H112 1.80, C105 2.13, C106 2.14, C104 2.15, C102 2.15, C103 2.15, O98 2.17, O96 2.24", "C102": "H107 1.08, C103 1.42, C106 1.44, Ru101 2.15", "C103": "H108 1.08, C102 1.42, C104 1.43, Ru101 2.15", "C104": "H109 1.08, C103 1.43, C105 1.44, Ru101 2.15", "C105": "H110 1.08, C106 1.42, C104 1.44, Ru101 2.13", "C106": "H111 1.08, C105 1.42, C102 1.44, Ru101 2.14", "H112": "H113 0.84, Ru101 1.80", "H113": "H112 0.84, Ru101 1.76"}, "bader_charges_e": {"Ru101": 0.84, "C102": -0.1, "C103": -0.07, "C104": -0.11, "C105": -0.09, "C106": -0.1, "H112": -0.03, "H113": 0.01}, "gap_eV": {"r²SCAN+rVV10": 2.99, "HSE06-D3(BJ)": 4.32}, "dipole_e_Å": -0.15, "other_bonds_since_the_reactants": "Ru101–H113 formed"}, {"state": "the saddle", "is": "a saddle", "energy_eV": 0.94, "lengths_Å": {"H113–C102": 1.1, "Ru101–H112": 1.58, "H112–H113": 3.1, "Ru101–C102": 2.52, "Ru101–C103": 2.21, "Ru101–C104": 2.23, "Ru101–C105": 2.13, "Ru101–C106": 2.12}, "angles_deg": {"H112–H113–C102": 83, "Ru101–C102–H113": 90, "H113–H112–Ru101": 63, "C102–Ru101–H112": 99, "C103–Ru101–H112": 136, "C104–Ru101–H112": 138, "C105–Ru101–H112": 100, "C106–Ru101–H112": 77}, "imaginary_wavenumber_per_cm": 257, "bonded_neighbours_Å": {"Ru101": "H112 1.58, O98 2.10, O96 2.17, C106 2.12, C105 2.13, C103 2.21, C104 2.23, C102 2.52", "C102": "H113 1.10, H107 1.11, C106 1.51, C103 1.53, Ru101 2.52", "C103": "H108 1.08, C104 1.40, C102 1.53, Ru101 2.21", "C104": "H109 1.08, C103 1.40, C105 1.44, Ru101 2.23", "C105": "H110 1.08, C106 1.42, C104 1.44, Ru101 2.13", "C106": "H111 1.08, C105 1.42, C102 1.51, Ru101 2.12", "H112": "Ru101 1.58", "H113": "C102 1.10"}, "bader_charges_e": {"Ru101": 0.91, "C102": 0.03, "C103": -0.15, "C104": -0.08, "C105": -0.09, "C106": -0.1, "H112": -0.14, "H113": 0.01}, "gap_eV": {"r²SCAN+rVV10": 1.43, "HSE06-D3(BJ)": 2.66}, "dipole_e_Å": -0.39}, {"state": "intermediate 2", "is": "a minimum", "energy_eV": 0.0, "lengths_Å": {"H113–C102": 1.09, "Ru101–H112": 1.54, "H112–H113": 2.13, "Ru101–C102": 2.74, "Ru101–C103": 2.17, "Ru101–C104": 2.09, "Ru101–C105": 2.09, "Ru101–C106": 2.18}}, {"state": "the path's end", "is": "a minimum", "energy_eV": 0.01, "lengths_Å": {"H113–C102": 1.09, "Ru101–H112": 1.54, "H112–H113": 2.14, "Ru101–C102": 2.73, "Ru101–C103": 2.17, "Ru101–C104": 2.09, "Ru101–C105": 2.09, "Ru101–C106": 2.18}, "bonded_neighbours_Å": {"Ru101": "H112 1.54, C104 2.09, C105 2.09, C103 2.17, C106 2.18, O96 2.14, O98 2.14", "C102": "H113 1.09, H107 1.11, C106 1.52, C103 1.52", "C103": "H108 1.08, C104 1.41, C102 1.52, Ru101 2.17", "C104": "H109 1.08, C103 1.41, C105 1.45, Ru101 2.09", "C105": "H110 1.08, C106 1.42, C104 1.45, Ru101 2.09", "C106": "H111 1.08, C105 1.42, C102 1.52, Ru101 2.18", "H112": "Ru101 1.54", "H113": "C102 1.09"}, "bader_charges_e": {"Ru101": 0.88, "C102": 0.09, "C103": -0.08, "C104": -0.11, "C105": -0.12, "C106": -0.08, "H112": -0.07, "H113": 0.01}, "gap_eV": {"r²SCAN+rVV10": 2.62, "HSE06-D3(BJ)": 3.94}, "dipole_e_Å": -0.6}, {"state": "the surface after the step", "is": "a minimum", "lengths_Å": {"Ru101–H112": 1.55}, "bonded_neighbours_Å": {"Ru101": "H112 1.55, O98 2.02, O96 2.12", "H112": "Ru101 1.55"}, "bader_charges_e": {"Ru101": 0.75, "H112": -0.15}, "gap_eV": {"r²SCAN+rVV10": 1.8, "HSE06-D3(BJ)": 3.13}, "band_edges_from_the_vacuum_eV": {"r²SCAN+rVV10": {"highest_filled": -4.93, "lowest_empty": -3.14}, "HSE06-D3(BJ)": {"highest_filled": -5.78, "lowest_empty": -2.65}}, "dipole_e_Å": -0.64}, {"state": "the leaving gas", "is": "a molecule of C₅H₆", "lengths_Å": {"H113–C102": 1.1}, "bonded_neighbours_Å": {"C102": "H113 1.10, H107 1.10, C103 1.50, C106 1.50", "C103": "H108 1.08, C104 1.35, C102 1.50", "C104": "H109 1.08, C103 1.35, C105 1.46", "C105": "H110 1.08, C106 1.35, C104 1.46", "C106": "H111 1.08, C105 1.35, C102 1.50", "H113": "C102 1.10"}, "bader_charges_e": {"C102": 0.02, "C103": -0.05, "C104": -0.04, "C105": -0.04, "C106": -0.05, "H113": 0.03}, "homo_lumo_gap_eV": {"r²SCAN+rVV10": 4.15, "HSE06-D3(BJ)": 5.0}}, {"state": "the settled product", "bonded_neighbours_Å": {"Ru101": "H112 1.61, O98 2.01, O99 2.16, O96 2.17", "H112": "Ru101 1.61"}, "bader_charges_e": {"Ru101": 0.91, "H112": -0.3}, "moments_muB": {"cell": 2.0, "Ru101": 1.83}, "gap_eV": {"r²SCAN+rVV10": 1.37, "HSE06-D3(BJ)": 3.0}, "dipole_e_Å": -0.62}], "vibrations_at_its_top": {"method": "r²SCAN+rVV10, harmonic, with imaginary wavenumbers written as negative", "moving_atoms": "C5H8ORu", "zero_point_energy_less_the_reactants_eV": 0.19, "wavenumbers_per_cm": [3223, 3211, 3206, 3192, 3165, 2991, 2881, 2086, 1459, 1449, 1399, 1386, 1276, 1239, 1104, 1092, 1069, 1062, 963, 950, 942, 922, 917, 902, 859, 819, 807, 806, 786, 754, 738, 590, 564, 434, 403, 382, 294, 275, 163, 109, 97, 77, 65, 33, -275]}, "positions_Å": {"the saddle": "Ru101 5.93 4.49 16.01; C102 3.45 4.04 16.10; C103 4.24 3.61 14.86; C104 4.68 4.75 14.18; C105 4.61 5.87 15.07; C106 4.05 5.42 16.29; H107 2.36 4.06 15.89; H108 4.19 2.61 14.45; H109 5.09 4.78 13.18; H110 4.92 6.88 14.86; H111 3.81 6.06 17.13; H112 6.09 5.17 17.41; H113 3.59 3.40 16.97", "the surface after the step": "O96 8.06 5.30 15.75; O98 7.59 2.77 16.14; Ru101 6.23 4.24 15.90; H112 5.97 4.54 17.40"}, "notes_on_the_results": {"doubts": ["Another proposed path, which might be lower, came to nothing in DFT. The path has a hump, at which no saddle was found.", "The single point of the saddle has a force of 0.30 eV/Å, where the run that made its structure had 0.03."]}}, {"sort": "scission of its H–H bond across the fragment's bond to the face", "equation": "Ru(C₅H₅)* + H₂ → RuH(C₅H₅)* + H*, with that H on an atom that held the fragment", "reacting_bonds": {"where_the_path's_search_began": "with its hydrogen going to an O atom bonded to one Ru and one Si", "bonds_to_form": ["H113–O98", "Ru101–H112"], "bonds_to_break": ["H112–H113"], "bonds_free_to_break_or_stay": ["Ru101–O98"]}, "outcome": "One saddle was found on the path.", "values": [{"quantity": "barrier, from the bound molecule to the highest saddle", "eV": {"r²SCAN+rVV10": 0.9, "HSE06-D3(BJ)": 0.86, "optB88-vdW": 0.91, "rev-vdW-DF2": 0.89, "ωB97M-V": 1.03}, "agreement": "The slab's 5 methods with dispersion span 0.17 eV, or 19% of r²SCAN+rVV10's value."}, {"quantity": "energy of the highest saddle, from the reactants apart", "eV": {"r²SCAN+rVV10": 0.51, "HSE06-D3(BJ)": 0.48, "optB88-vdW": 0.59, "rev-vdW-DF2": 0.57, "ωB97M-V": 0.63}, "agreement": "The slab's 5 methods with dispersion agree on the sign, and span 0.15 eV, or 29% of r²SCAN+rVV10's value."}, {"quantity": "reaction energy with all the products on the surface, from the reactants apart", "eV": {"r²SCAN+rVV10": 0.4, "HSE06-D3(BJ)": 0.35, "optB88-vdW": 0.51, "rev-vdW-DF2": 0.48, "ωB97M-V": 0.44}, "agreement": "The slab's 5 methods with dispersion agree on the sign, and span 0.16 eV, or 40% of r²SCAN+rVV10's value."}], "notes": ["Where two minima follow each other on the path, the saddle between them wasn't located. They can differ in conformation or in bonding."], "states": [{"state": "the saddle", "is": "a saddle", "energy_eV": 0.51, "lengths_Å": {"H113–O98": 1.16, "Ru101–H112": 1.73, "H112–H113": 1.12, "Ru101–O98": 2.79}, "angles_deg": {"H112–H113–O98": 173, "Ru101–O98–H113": 40, "H113–H112–Ru101": 89, "O98–Ru101–H112": 55}, "imaginary_wavenumber_per_cm": 480, "bonded_neighbours_Å": {"O98": "H113 1.16, Si74 1.59", "Ru101": "H112 1.73, C106 2.08, C103 2.09, C102 2.10, C105 2.13, C104 2.16, O96 2.19", "H112": "Ru101 1.73", "H113": "O98 1.16"}, "bader_charges_e": {"O98": -1.48, "Ru101": 0.73, "H112": -0.36, "H113": 0.47, "sum over the atoms from the gas": 0.11}, "gap_eV": {"r²SCAN+rVV10": 2.22, "HSE06-D3(BJ)": 3.45}, "dipole_e_Å": -0.61}, {"state": "the path's end", "is": "a minimum", "energy_eV": 0.4, "lengths_Å": {"H113–O98": 1.04, "Ru101–H112": 1.69, "H112–H113": 1.33, "Ru101–O98": 3.3}, "bonded_neighbours_Å": {"O98": "H113 1.04, Si74 1.61", "Ru101": "H112 1.69, C103 2.07, C104 2.08, C102 2.11, C106 2.12, C105 2.18, O96 2.15", "H112": "Ru101 1.69", "H113": "O98 1.04"}, "bader_charges_e": {"O98": -1.48, "Ru101": 0.7, "H112": -0.39, "H113": 0.58, "sum over the atoms from the gas": 0.19}, "gap_eV": {"r²SCAN+rVV10": 2.17, "HSE06-D3(BJ)": 3.4}, "dipole_e_Å": -0.53}]}], "rates": {"about": "Rates are by transition-state theory, from each named method's energies on r²SCAN+rVV10's structures, with a value for each temperature. The spread is the range of the methods' logarithms. rev-vdW-DF2 and optB88-vdW are close kin, so their agreement shows little. Gases are ideal, with their translation, rigid rotation, symmetry number and spin. Calculated vibrations are r²SCAN+rVV10's harmonic ones, of the whole molecule and of the surface's light atoms that it engages. A small imaginary one counts as real, and any under 50 cm⁻¹ is raised to that. Every site is taken to cover 0.2 nm², to match the calculated one, to ignore its neighbours and to trap each molecule that strikes it while it's empty. Desorption follows from that by detailed balance. “At once” marks a constant over kT/h, about 10¹³ s⁻¹, where this theory fails and no spread is given. A reaction's rate is how fast an unreacted site is converted for good, if that were its only reaction. A product can fall back until its by-product leaves, or until a further step uses it up, which is assumed to take a second. Only the time that a site spends unreacted is counted, so a rate can exceed that step's. The rate includes the wait for a molecule, so it can't exceed the collisions, and methods that all reach that limit may still differ on the barrier. Tunnelling, other conformers and a weakly bound molecule's free gliding are left out, so the spread isn't the whole error. These are single steps on an ideal face, and not rates of growth.", "celsius": [150, 250, 350, 450], "gas_pressure_Pa": 10, "log10_collisions_with_a_site_per_second": [5.3, 5.2, 5.2, 5.1], "the_whole_molecule": {"vibrations": "calculated", "entropy_of_adsorption_J_per_mol_K_at_250_C_and_1_bar": -119, "desorption": {"log10_prefactor_per_second_at_250_C": 15.2, "arrhenius_activation_energy_eV_at_250_C": {"r²SCAN+rVV10": 0.29, "HSE06-D3(BJ)": 0.28, "ωB97M-V": 0.3}, "log10_rate_constant_per_second": {"r²SCAN+rVV10": [11.8, 12.4, 12.9, "at once"], "rev-vdW-DF2": [12.6, "at once", "at once", "at once"], "optB88-vdW": [12.6, "at once", "at once", "at once"], "HSE06-D3(BJ)": [11.9, 12.5, 13.0, "at once"], "ωB97M-V": [11.7, 12.3, 12.8, 13.1], "spread": [0.9, null, null, null]}}, "log10_share_of_sites_taken_if_it_did_not_react": {"r²SCAN+rVV10": [-6.5, -7.2, -7.7, -8.0], "rev-vdW-DF2": [-7.3, -7.9, -8.3, -8.5], "optB88-vdW": [-7.3, -7.9, -8.3, -8.5], "HSE06-D3(BJ)": [-6.6, -7.3, -7.8, -8.1], "ωB97M-V": [-6.4, -7.1, -7.6, -8.0], "spread": [0.9, 0.8, 0.7, 0.5]}}, "reactions": [{"equation": "Ru(C₅H₅)* + H₂ → RuH* + CpH", "note": "By r²SCAN+rVV10 at 150 °C its product mostly falls back, so its rate rests on the assumed further step, and would be higher if that is quicker.", "vibrations": "calculated", "over_its_transition_state_from_the_bound_molecule": {"log10_prefactor_per_second_at_250_C": 12.4, "arrhenius_activation_energy_eV_at_250_C": {"r²SCAN+rVV10": 1.37, "rev-vdW-DF2": 1.32, "optB88-vdW": 1.28, "HSE06-D3(BJ)": 1.45, "ωB97M-V": 1.56}, "log10_rate_constant_per_second": {"r²SCAN+rVV10": [-3.9, -0.8, 1.3, 2.9], "rev-vdW-DF2": [-3.4, -0.3, 1.7, 3.2], "optB88-vdW": [-2.8, 0.1, 2.1, 3.5], "HSE06-D3(BJ)": [-4.9, -1.6, 0.6, 2.2], "ωB97M-V": [-6.2, -2.6, -0.2, 1.5], "spread": [3.4, 2.7, 2.3, 2.0]}}, "log10_reverse_rate_constant_per_second": {"r²SCAN+rVV10": [2.9, 4.9, 6.3, 7.3], "rev-vdW-DF2": [3.5, 5.4, 6.7, 7.7], "optB88-vdW": [3.8, 5.6, 6.9, 7.8], "HSE06-D3(BJ)": [3.0, 5.0, 6.4, 7.4], "ωB97M-V": [3.4, 5.3, 6.6, 7.6], "spread": [0.9, 0.7, 0.6, 0.5]}, "desorption_of_its_by_product": {"log10_prefactor_per_second_at_250_C": 18.7, "arrhenius_activation_energy_eV_at_250_C": {"r²SCAN+rVV10": 3.86, "rev-vdW-DF2": 3.91, "optB88-vdW": 3.9, "HSE06-D3(BJ)": 3.61, "ωB97M-V": 3.37}, "log10_rate_constant_per_second": {"r²SCAN+rVV10": [-27.3, -18.5, -12.5, -8.2], "rev-vdW-DF2": [-27.9, -19.0, -13.0, -8.6], "optB88-vdW": [-27.8, -18.9, -12.9, -8.6], "HSE06-D3(BJ)": [-24.4, -16.1, -10.6, -6.5], "ωB97M-V": [-21.5, -13.8, -8.6, -4.8], "spread": [6.4, 5.2, 4.4, 3.8]}}, "log10_rate_of_first_reaching_its_product_per_site_per_second": {"r²SCAN+rVV10": [-10.4, -8.0, -6.4, -5.2], "rev-vdW-DF2": [-10.7, -8.2, -6.6, -5.4], "optB88-vdW": [-10.1, -7.8, -6.2, -5.0], "HSE06-D3(BJ)": [-11.6, -8.9, -7.2, -5.9], "ωB97M-V": [-12.6, -9.8, -7.9, -6.5], "spread": [2.5, 2.0, 1.7, 1.5]}, "log10_rate_per_site_per_second_if_it_were_the_only_reaction": {"r²SCAN+rVV10": [-13.3, -12.9, -12.7, -12.5], "rev-vdW-DF2": [-14.2, -13.7, -13.3, -13.0], "optB88-vdW": [-13.9, -13.4, -13.1, -12.8], "HSE06-D3(BJ)": [-14.6, -13.9, -13.5, -13.2], "ωB97M-V": [-16.0, -15.1, -14.5, -14.1], "spread": [2.7, 2.2, 1.8, 1.6]}}, {"equation": "Ru(C₅H₅)* + H₂ → RuH(C₅H₅)* + H*, with that H on an atom that held the fragment", "note": "By r²SCAN+rVV10 at 150 °C its product mostly falls back, so its rate rests on the assumed further step, and would be higher if that is quicker.", "vibrations": "calculated", "over_its_transition_state_from_the_bound_molecule": {"log10_prefactor_per_second_at_250_C": 12.6, "log10_rate_constant_per_second": {"r²SCAN+rVV10": [2.6, 4.6, 5.8, 6.8], "rev-vdW-DF2": [2.8, 4.7, 5.9, 6.9], "optB88-vdW": [2.5, 4.5, 5.8, 6.7], "HSE06-D3(BJ)": [3.1, 4.9, 6.1, 7.0], "ωB97M-V": [1.1, 3.3, 4.8, 5.9], "spread": [2.0, 1.6, 1.3, 1.1]}}, "log10_rate_per_site_per_second_if_it_were_the_only_reaction": {"r²SCAN+rVV10": [-16.5, -15.4, -14.7, -14.1], "rev-vdW-DF2": [-17.5, -16.2, -15.3, -14.7], "optB88-vdW": [-17.8, -16.5, -15.5, -14.9], "HSE06-D3(BJ)": [-15.9, -14.9, -14.3, -13.8], "ωB97M-V": [-17.0, -15.8, -15.0, -14.4], "spread": [1.9, 1.6, 1.2, 1.1]}}]}, "notes_on_the_results": {"doubts": ["The fragment is taken as given. By r²SCAN+rVV10 at 250 °C and 10 Pa it forms at 10^-10.5 s⁻¹ for each site."]}, "run_times": ["r²SCAN+rVV10 relaxation, with the learned potential PET-MAD choosing the steps, 13 runs (102 to 113 atoms): 59 to 343 s each on 16 vCPUs (AMD EPYC, Intel Xeon).", "r²SCAN+rVV10 single point, with a search for lower electronic states, 25 runs (102 to 113 atoms): 89 to 1,109 s each on 16 vCPUs (AMD EPYC, Intel Xeon).", "r²SCAN+rVV10 relaxation of a molecule in the DFT code, with the learned potential PET-MAD choosing the steps, 2 runs (2 to 11 atoms): 13 to 54 s each on 8 vCPUs (AMD EPYC, Intel Xeon).", "r²SCAN+rVV10 single point of a molecule in the DFT code, with a search for lower electronic states, 2 runs (2 to 11 atoms): 18 to 45 s each on 8 vCPUs (AMD EPYC).", "search for the step's paths with the learned potential PET-MAD and D3(BJ), 2 runs (113 atoms): 1,911 to 7,115 s each on 16 vCPUs (AMD EPYC).", "first guesses at the step's saddles with the learned potential PET-MAD and D3(BJ), 2 runs (113 atoms): 286 to 360 s each on 16 vCPUs (AMD EPYC, Intel Xeon).", "searches for saddles and their ends with a learned potential, and not DFT, 5 runs (113 atoms): 6 to 311 s each on one shared H100.", "turning groups about their bonds, with no energies: 2 s on 4 vCPUs (Intel Xeon).", "checks of the proposed structures with the learned potential PET-MAD and D3(BJ) (113 atoms): 333 s on 8 vCPUs (Intel Xeon).", "r²SCAN+rVV10 search for saddles and their ends in the DFT code, with the learned potential PET-MAD choosing the steps, 3 runs (113 atoms): 847 to 1,737 s each on 32 vCPUs (AMD EPYC, Intel Xeon).", "anneals by molecular dynamics, and relaxations with a learned potential, and not DFT, 3 runs (102 to 113 atoms): 44 to 65 s each on one shared H100.", "rev-vdW-DF2 single point of a molecule in the DFT code, with a search for lower electronic states, 2 runs (2 to 11 atoms): 10 to 29 s each on 8 vCPUs (AMD EPYC, Intel Xeon).", "optB88-vdW single point of a molecule in the DFT code, with a search for lower electronic states, 2 runs (2 to 11 atoms): 10 to 27 s each on 8 vCPUs (AMD EPYC).", "HSE06-D3(BJ) single point of a molecule in the DFT code, with a search for lower electronic states, 2 runs (2 to 11 atoms): 9 to 35 s each on 8 vCPUs (AMD EPYC).", "ωB97M-V single point of a molecule in the DFT code, with a search for lower electronic states, 2 runs (2 to 11 atoms): 25 to 84 s each on 8 vCPUs (AMD EPYC, Intel Xeon).", "rev-vdW-DF2 single point, with a search for lower electronic states, 2 runs (102 to 111 atoms): 45 to 95 s each on 16 vCPUs (AMD EPYC).", "optB88-vdW single point, with a search for lower electronic states, 2 runs (102 to 111 atoms): 129 to 145 s each on 16 vCPUs (AMD EPYC, Intel Xeon).", "HSE06-D3(BJ) single point, with a search for lower electronic states (111 atoms): 19 s on one H100.", "ωB97M-V single point, with a search for lower electronic states (111 atoms): 61 s on one H100.", "rev-vdW-DF2 single points on 3 structures in the DFT code, with a search for lower electronic states, 2 runs (113 atoms): 131 to 134 s each on 16 vCPUs (AMD EPYC).", "optB88-vdW single points on 3 structures in the DFT code, with a search for lower electronic states, 2 runs (113 atoms): 115 to 121 s each on 16 vCPUs (AMD EPYC).", "HSE06-D3(BJ) single points on 3 structures in the DFT code, with a search for lower electronic states (113 atoms): 43 s on one H100.", "ωB97M-V single points on 3 structures in the DFT code, with a search for lower electronic states (113 atoms): 130 s on one H100.", "HSE06-D3(BJ) single point, with a search for lower electronic states (102 atoms): 1,297 s on 16 vCPUs (Intel Xeon).", "ωB97M-V single point, with a search for lower electronic states (102 atoms): 4,325 s on 16 vCPUs (Intel Xeon).", "rev-vdW-DF2 single points on 4 structures in the DFT code, with a search for lower electronic states (113 atoms): 400 s on 16 vCPUs (AMD EPYC).", "optB88-vdW single points on 4 structures in the DFT code, with a search for lower electronic states (113 atoms): 462 s on 16 vCPUs (AMD EPYC).", "HSE06-D3(BJ) single points on 4 structures in the DFT code, with a search for lower electronic states (113 atoms): 4,325 s on 16 vCPUs (Intel Xeon).", "ωB97M-V single points on 4 structures in the DFT code, with a search for lower electronic states (113 atoms): 13,542 s on 16 vCPUs (Intel Xeon).", "HSE06-D3(BJ) single points on 3 structures in the DFT code, with a search for lower electronic states (113 atoms): 872 s on 16 vCPUs (Intel Xeon).", "ωB97M-V single points on 3 structures in the DFT code, with a search for lower electronic states (113 atoms): 3,603 s on 16 vCPUs (AMD EPYC).", "r²SCAN+rVV10 force constants by finite differences in the DFT code, 13 runs (102 to 113 atoms): 75 to 1,387 s each on 16 vCPUs (AMD EPYC, Intel Xeon).", "r²SCAN+rVV10 force constants by finite differences in the DFT code, 2 runs (2 to 11 atoms): 25 to 263 s each on 8 vCPUs (AMD EPYC)."]}